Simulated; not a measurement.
{"formula": "YPd2Au8", "space_group": "C2/m", "property": "Bader charges", "method": {"name": "r²SCAN, with Bader's analysis of the density", "program": "our DFT code", "known_error": "In our tests on over 100 crystals, our DFT code's and VASP's mean charges of an element differed by 0.01 e in the median, and by about 0.3 e at most, in perchlorates, where our DFT code's match a calculation with all the electrons."}, "notes": ["Sites are numbered by element in the order of the structure's list, and are given only where an element's atoms differ by 0.05 e or more.", "A Bader charge is not an oxidation state: in a salt it's usually smaller, and in an alloy it also counts how the atoms share the space.", "Our own script averages the atoms' charges, and gives any maximum of the density on a bond between two like atoms of a non-metal or metalloid to those atoms.", "Electrons between the atoms, as in an electride, count as an atom's unless the density has a maximum there.", "The values leave out spin–orbit coupling."], "structure": {"cell": {"a": 15.092, "b": 4.106, "c": 6.518, "beta": 104.46}, "sites": [["Y", "2a", 0, 0, 0], ["Pd", "4i", 0.2744, 0, 0.3667], ["Au", "4i", 0.0973, 0, 0.4559], ["Au", "4i", 0.1845, 0, 0.9137], ["Au", "4i", 0.3586, 0, 0.8076], ["Au", "4i", 0.45, 0, 0.2805]], "relaxed_in": "r²SCAN", "starting_structure": "a calculated one from the Alexandria database"}, "values": {"mean_charges_e": {"Y": 1.86, "Pd": 0.06, "Au": -0.25}, "charges_of_unlike_sites_e": {"Au1": -0.19, "Au2": -0.17, "Au3": -0.3, "Au4": -0.32}, "mean_basin_volumes_Å3": {"Y": 13.1, "Pd": 15.7, "Au": 18.9}}, "ground_state": {"method": "r²SCAN", "program": "our DFT code", "energy_above_hull_meV_per_atom": 29, "magnetic_order": "none"}, "run_times": {"this_property": ["Our DFT code, r²SCAN single point with Bader charges (11 atoms, 450 k-points): 19 s on 16 vCPUs (AMD EPYC)."]}}